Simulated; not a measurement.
{"formula": "YCuW2O8", "space_group": "P-1", "property": "quasiparticle band gap", "method": {"name": "G₀W₀ from r²SCAN with the DFT code's correction for the incomplete basis, without phonons or spin–orbit coupling, but for the values that name the coupling", "program": "The DFT code, with the basis correction from", "known_error": "In our tests on 40 compounds of Cu, G₀W₀ from r²SCAN with the basis correction and the self-energy's diagonal alone missed 26 measured band gaps by 0.3 eV on average (by 14% in the median) and by 0.8 at worst, and was too wide in 6 and too narrow in 20. It lay from 0.19 eV below to 0.78 eV above the 14 measured optical gaps, which excitons can lower, and differed from them by 7% in the median. Spin–orbit coupling was included in those tests."}, "notes": ["For the gap with spin–orbit coupling, each band edge is moved as the coupling moves it in r²SCAN.", "Excitons absorb light below this gap: by some tens of meV in a covalent semiconductor, by up to several tenths of an eV in an oxide, and by 1 to 4 eV where molecular ions or separate groups, such as NO₂⁻ or VO₄³⁻, hold them.", "Coordinates of k are in the reciprocal axes of the conventional cell.", "The remaining notes are on the crystal's structure and ground state.", "A real form can lie above another if it is made at high pressure or temperature. DFT can also misrank two forms, as r²SCAN puts rutile above anatase, and hcp Co above bcc.", "r²SCAN binds monovalent Cu in oxides too weakly against divalent Cu and the metal, by about 0.1 eV for each Cu atom in our test against measurement. So it makes Cu₂O unstable against CuO and Cu, though the real one is stable."], "structure": {"cell": {"a": 4.999, "b": 6.013, "c": 6.038, "alpha": 109.62, "beta": 91.91, "gamma": 113.13}, "sites": [["Y", "1a", 0, 0, 0], ["Cu", "1f", 0.5, 0, 0.5], ["W", "2i", 0.2439, 0.4799, 0.6714], ["O", "2i", 0.007, 0.255, 0.7868], ["O", "2i", 0.0323, 0.6935, 0.6685], ["O", "2i", 0.457, 0.2958, 0.5242], ["O", "2i", 0.4906, 0.2662, 0.0717]], "relaxed_in": "r²SCAN", "starting_structure": "a calculated one from the Materials Project"}, "values": {"band_gap_eV": 2.52, "gap_type": "indirect", "valence_top_at": "zone-boundary point k = (0.5, −0.5, 0)", "conduction_bottom_at": "zone-boundary point k = (0, 0.5, −0.5)", "least_direct_gap_eV": 2.65, "least_direct_gap_at": "zone-boundary point k = (0, 0.5, −0.5)", "numerical_error_eV": 0.25, "quasiparticle_weight_at_valence_top": 0.64, "quasiparticle_weight_at_conduction_bottom": 0.76, "gap_between_the_same_states_in_r²SCAN_eV": 1.34, "gap_between_the_same_states_with_bare_exchange_eV": 12.8, "band_gap_with_spin_orbit_eV": 2.49, "least_direct_gap_with_spin_orbit_eV": 2.62}, "ground_state": {"method": "r²SCAN", "program": "dft", "energy_above_hull_meV_per_atom": 21, "band_gap_eV": 1.33, "band_gap_with_spin_orbit_eV": 1.3, "magnetic_order": "none"}, "notes_on_the_results": {"notes": ["On 36 k-points, with the screening and the empty bands cut off at 100 eV, G₀W₀'s gap is an unconverged 2.45 eV between the final edge states. Extrapolating the mesh, from 18 and 36 points, changes that by 0.00 eV. The DFT code's own correction for the incomplete basis, taken from two further runs on that finer mesh, one without it and one with it and with the program's own choice of bands and screening cutoff, changes it by +0.07 eV. An edge lies between the mesh's points, where the correction is interpolated. The numerical error is about ±0.25 eV, mostly from the basis. The basis's share of that error isn't measured for this crystal, but is taken as 40% of the correction, and at least 0.25 eV.", "The compact d levels of Cu converge very slowly with the basis in GW, so where they form a band edge, the gap rests on the DFT code's correction for that basis, and may be off by a few tenths of an eV.", "As is usual, this G₀W₀ takes only the self-energy's diagonal, and linearises the quasiparticle equation. The weights Z are from the runs without the basis correction.", "The DFT code gives the quasiparticle levels and their correction for the basis, and our own scripts extrapolate them in k-points and interpolate them onto a denser mesh of k-points.", "The remaining notes are on the crystal's structure and ground state.", "Another structure of this formula, a measured one (COD 2002699) in space group P2/c, lies 6 meV per atom below the crystal."]}, "run_times": {"this_property": ["G₀W₀@r²SCAN quasiparticle energies with their ground state (12 atoms, 18 k-points, 403 bands, 100 eV screening cutoff): 22 s on 4 vCPUs (AMD EPYC).", "G₀W₀@r²SCAN quasiparticle energies with their ground state (12 atoms, 36 k-points, 403 bands, 100 eV screening cutoff): 20 s on 16 vCPUs (AMD EPYC).", "r²SCAN single point with band energies, 2 runs (12 atoms, 64 k-points): 11 s (bands at 25 k-points) and 11 s (bands at 2 k-points) on 4 vCPUs (AMD EPYC).", "G₀W₀@r²SCAN quasiparticle energies without the basis correction, with their ground state (12 atoms, 36 k-points, 403 bands, 100 eV screening cutoff): 37 s on 4 vCPUs (Intel Xeon).", "G₀W₀@r²SCAN quasiparticle energies with the basis correction, with their ground state (12 atoms, 36 k-points, 275 bands, 101 eV screening cutoff): 46 s on 4 vCPUs (Intel Xeon).", "r²SCAN+SOC single point with band energies (12 atoms, 64 k-points, with a search for the band edges over many further k-points): 11 s on 16 vCPUs (AMD EPYC).", "Together these used 17 vCPU-minutes."]}}